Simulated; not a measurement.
{"formula": "AuCr2S4", "space_group": "Fd-3m", "property": "magnetic moments under pressure", "method": {"name": "r²SCAN, from cells of slightly less and more volume with the shape and atoms relaxed, at 0 K", "program": "dft", "known_error": "In our tests of r²SCAN on three strongly magnetic metals, the net moment's fall with pressure was within 12% of the measured one in two of them, but three times too small in YFe₂, and in 29 crystals whose d ln m/d ln V was 1 or more, another meta-GGA found no magnetic order in half, and typically differed by a factor of two in the rest."}, "notes": ["The values leave out spin–orbit coupling.", "The remaining notes are on the crystal's structure and ground state.", "Without a U, r²SCAN can turn an insulating sulfide or selenide with moments into a metal, as r²SCAN did GaV₄S₈ in our tests, though most such metals had no gap in HSE06 either.", "r²SCAN can give a metal moments that are too large, or that the real one lacks, and can choose the wrong order."], "values": {"log_moment_slope_with_log_volume": 0.65, "hydrostatic_bulk_modulus_GPa": 96.2}, "structure": {"origin_choice": 2, "cell": {"a": 10.095}, "sites": [["Au", "8a", 0.125, 0.125, 0.125], ["Cr", "16d", 0.5, 0.5, 0.5], ["S", "32e", 0.2633, 0.2633, 0.2633]], "relaxed_in": "r²SCAN", "starting_structure": "a guess, made by putting other elements into another crystal's structure, and relaxing or resizing it with learned potentials"}, "ground_state": {"method": "r²SCAN", "program": "dft", "energy_above_hull_meV_per_atom": 58, "magnetic_order": "ferromagnetic"}, "notes_on_the_results": {"notes": ["With 2% less and more volume (steps of 0.02 in ln V), and the shape and atoms relaxed, in the same magnetic order, the pressure changes by +2.01 and −1.83 GPa, which is a bulk modulus of 96.2 GPa.", "The integral of the spin density's size, which is 1.01 μB per atom, changes by −1.27% when squeezed and by +1.31% when stretched, so d ln m/d ln V is 0.65. The net moment changes by −0.004 and +0.002 μB per formula unit."]}, "run_times": {"this_property": ["r²SCAN relaxation in a fixed cell, 3 runs (14 atoms, 7×7×7 k-mesh, spin-polarised, 2 steps): 8 to 14 s each on 16 vCPUs, summing to 34 s."]}}